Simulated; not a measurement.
{"formula": "HoNi4Cd", "space_group": "F-43m", "property": "plasma frequency and Fermi velocity", "method": {"name": "r²SCAN", "program": "Our DFT code and BoltzTraP2 26.3.1", "known_error": "In our tests on 28 metals, its plasma frequencies missed the measured ones by 13% in the median and were mostly too high, most of all in the magnets Fe and FeSn, at 1.7 and 2.6 times the measured."}, "notes": ["BoltzTraP2 interpolated the bands from 104 irreducible k-points. The sums over the Fermi surface are at 300 K, without spin–orbit coupling. The plasma frequency is Drude's, unscreened. All electrons are taken to have one mean free path λ, which isn't calculated. Correlations that make electrons heavier are left out.", "These are the figures of the magnetic order that is given, and can change much with that order.", "The remaining notes are on the crystal's structure and ground state.", "Ho is calculated as trivalent, with its 4f electrons held in the core, so their moment and levels are left out. Its PAW file is pslibrary's, regenerated with an added f projector that was set by agreement with VASP."], "caution": "The crystal's structure or ground state is in some doubt; see the notes after the results.", "structure": {"cell": {"a": 6.939}, "sites": [["Ho", "4a", 0, 0, 0], ["Ni", "16e", 0.624, 0.624, 0.624], ["Cd", "4c", 0.25, 0.25, 0.25]], "relaxed_in": "r²SCAN", "starting_structure": "a calculated one from the Materials Project"}, "values": {"plasma_frequency_eV": 3.44, "rms_fermi_velocity_1e5_m_per_s": 3.5, "resistivity_times_mean_free_path_1e-16_ohm_m2": 15.5, "spin_polarisation_of_current_percent": -28}, "ground_state": {"method": "r²SCAN", "program": "our DFT code", "energy_above_hull_meV_per_atom": 0, "magnetic_order_without_4f_moments": "ferromagnetic", "kind_of_order_is_decided_in_this_method": false}, "notes_on_the_results": {"notes": ["The mean plasma frequency is 2.06 eV for the majority spin and 2.75 eV for the minority spin, which add in squares. In these sums the two spins have 0.20 and 0.32 states per eV and atom, with root-mean-square velocities of 3.39 and 3.56 × 10⁵ m/s. With one relaxation time, the current's spin polarisation is 28%, in favour of the minority spin.", "The remaining notes are on the crystal's structure and ground state.", "The magnetic order is undecided, since the lowest states are too close to rank with confidence. DFT often gives a metal weak moments, outside its 4f shells, that the real one lacks, so this one's may not be real."]}, "run_times": {"this_property": ["Our DFT code, r²SCAN single point with band energies, 2 runs (6 atoms, 1,024 k-points, spin-polarised): 28 s (bands at 45 k-points) and 35 s (bands at 104 k-points) on 4 vCPUs (AMD EPYC).", "Our DFT code, r²SCAN single point with band energies (6 atoms, 1,024 k-points, bands at 320 k-points, spin-polarised): 19 s on 16 vCPUs (AMD EPYC).", "BoltzTraP2, band interpolation and Boltzmann transport, 2 runs (6 atoms, 12 bands): 7 s (45 irreducible k-points) and 7 s (104 irreducible k-points) on 4 vCPUs (AMD EPYC).", "Together these used 10 vCPU-minutes."]}}